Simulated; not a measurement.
{"property": "how strain changes a point defect's energies", "host": "zinc-blende ZnSe", "formula": "ZnSe", "defect": "Pb on a site of Zn", "symbol": "Pb_Zn", "method": "Plane-wave PAW DFT, in a supercell of 256 sites with one k-point away from Γ, Gaussian smearing of 0.01 eV and no symmetry, at 0 K and without vibrations, dispersion or spin–orbit coupling. Each charge starts from its own lowest site, structure and spin, which a search of many sites, rebonded shapes and random moves had found in r²SCAN and HSE06, without strain. HSE06 relaxed the atoms to 0.005 eV/Å without strain, and to 0.01 at each strain of the series. DD-r²SCAN and r²SCAN each moved the atoms again, without strain. Each method has its own lattice and elastic constants, and its cutoff's middle is 390 eV in HSE06, 450 eV in DD-r²SCAN and 450 eV in r²SCAN. DD-r²SCAN is a dielectric-dependent global hybrid on r²SCAN, whose 15.6% of exact exchange is the inverse of r²SCAN's optical permittivity. G₀W₀ gives only the slope of the host's gap, on r²SCAN's orbitals and lattice and among 6×6×6 k-points. Each relaxed cell was searched for lower electronic states, with an open shell's net spin held. A strained one starts from the unstrained structure and magnetic order, so another form may come lower under strain. Dipoles come from the stress less the perfect supercell's, averaged over the defect's own symmetry. Charged formation energies have Kumagai and Oba's correction, with r²SCAN's static permittivity and its slope in the strain. Their dipoles take the band edge's own slope, in place of the program's estimated offset.", "known_error": "Against measurements, and as a share of their mean size, HSE06 missed the volumes of 12 dopants in Si, Ge, GaAs and diamond by 20% on average, the pressure shifts of 16 levels in Si, Ge, GaAs and InP by 19%, and the traceless dipoles of 6 defects in Si and diamond by 26%, with every clear sign right. Most of those levels' shifts are largely the band's own. No other host was checked, and so no oxide or nitride.", "definitions": "Strain and stress are positive in tension. The conventional cell's a lies along x and its b in the plane of x and y, and tensors are listed as xx, yy, zz, yz, xz and xy. The elastic dipole is minus the formation energy's slope in the strain, with the atoms' chemical potentials fixed. The relaxation volume is that energy's slope in the pressure, where 1 Å³ is 6.24 meV/GPa. It's the crystal's change of volume at a fixed number of sites. An atom's listed neighbours are only its nearest, and may leave out bonds that are over about a tenth longer. A charged defect's values depend on where its electrons go, and have the Fermi level tied to the valence band's top unless they name the conduction band. Where a strain splits either edge, dipoles and slopes take its mean, while the series takes the highest valence state and the lowest conduction one. Under biaxial strain the crystal is a film on the named plane with a free face, and under uniaxial stress a bar along the named direction with free sides, both by linear elasticity.", "notes": [], "host_crystal": {"space_group": "F-43m", "a_b_c_Å": {"HSE06": [5.701, 5.701, 5.701], "DD-r²SCAN": [5.664, 5.664, 5.664], "r²SCAN": [5.667, 5.667, 5.667]}, "volume_per_atom_Å3": {"HSE06": 23.16, "DD-r²SCAN": 22.71, "r²SCAN": 22.74}, "bulk_modulus_GPa": {"HSE06": 62, "DD-r²SCAN": 67, "r²SCAN": 65}, "elastic_constants_in_HSE06_GPa": {"C11": 87, "C12": 50, "C44": 40}, "band_gap_eV": {"HSE06": 2.34, "DD-r²SCAN": 2.82, "r²SCAN": 1.88}, "gap_under_pressure_meV_per_GPa": {"HSE06": 72.1, "DD-r²SCAN": 69.9, "r²SCAN": 65.6, "G₀W₀": 77.5}, "dipole_to_add_per_unit_charge_for_the_conduction_band_in_HSE06_eV": [4.5, 4.5, 4.5, 0.0, 0.0, 0.0]}, "states": [{"charge": 2, "net_spin_μB": 0, "structure_in_HSE06": {"point_group_within_0.04_Å": "-43m", "in_words": "One Pb has 4 Se at 2.64 Å, and lies on a site of Zn, which in the perfect crystal has 4 neighbours at a mean 2.47 Å.", "nearest_atoms_Å": ["Pb 0.00 0.00 0.00", "Se 1.52 1.52 1.53", "Se 1.53 -1.53 -1.52", "Se -1.53 1.53 -1.52", "Se -1.52 -1.52 1.53"]}, "Bader_charges_and_volumes_in_HSE06": "Pb +1.02 e and 25.4 Å³; the perfect host's Se -0.86 e and 31.6 Å³; the perfect host's Zn +0.86 e and 14.7 Å³", "elastic_dipole_eV": {"HSE06": [9.6, 9.6, 9.6, 0.0, 0.0, 0.0], "DD-r²SCAN": [10.3, 10.3, 10.3, 0.0, 0.0, 0.0], "r²SCAN": [10.5, 10.5, 10.5, 0.0, 0.0, 0.0]}, "relaxation_volume_Å3": {"HSE06": 24.8, "DD-r²SCAN": 24.6, "r²SCAN": 25.8}, "relaxation_volume_with_the_Fermi_level_at_the_conduction_band_Å3": {"HSE06": 47.9, "DD-r²SCAN": 47.0, "r²SCAN": 46.9}, "slopes_of_the_formation_energy": {"meV_per_%_of_biaxial_strain": {"(0 0 1)": {"HSE06": -82, "DD-r²SCAN": -85, "r²SCAN": -87}}, "meV_per_%_of_strain_under_uniaxial_stress": {"[1 1 0]": {"HSE06": -41, "DD-r²SCAN": -43, "r²SCAN": -44}}}}, {"charge": 1, "net_spin_μB": 1, "structure_in_HSE06": {"point_group_within_0.04_Å": "-43m", "in_words": "One Pb has 4 Se at 2.76 Å, and lies on a site of Zn, which in the perfect crystal has 4 neighbours at a mean 2.47 Å. The largest moments, in μB, are 0.18 on Se, 0.18 on Se, 0.18 on Se and 0.18 on Se.", "nearest_atoms_Å": ["Pb 0.00 0.00 0.00", "Se 1.59 1.59 1.59", "Se 1.59 -1.59 -1.59", "Se -1.59 1.59 -1.59", "Se -1.59 -1.59 1.59"]}, "Bader_charges_and_volumes_in_HSE06": "Pb +0.96 e and 27.4 Å³", "elastic_dipole_eV": {"HSE06": [9.5, 9.5, 9.5, 0.0, 0.0, 0.0], "DD-r²SCAN": [10.2, 10.2, 10.2, 0.0, 0.0, 0.0], "r²SCAN": [10.3, 10.3, 10.3, 0.0, 0.0, 0.0]}, "relaxation_volume_Å3": {"HSE06": 24.5, "DD-r²SCAN": 24.4, "r²SCAN": 25.2}, "relaxation_volume_with_the_Fermi_level_at_the_conduction_band_Å3": {"HSE06": 36.1, "DD-r²SCAN": 35.6, "r²SCAN": 35.8}, "slopes_of_the_formation_energy": {"meV_per_%_of_biaxial_strain": {"(0 0 1)": {"HSE06": -81, "DD-r²SCAN": -84, "r²SCAN": -85}}, "meV_per_%_of_strain_under_uniaxial_stress": {"[1 1 0]": {"HSE06": -40, "DD-r²SCAN": -42, "r²SCAN": -43}}}}, {"charge": 0, "net_spin_μB": 0, "structure_in_HSE06": {"point_group_within_0.04_Å": "-43m", "in_words": "One Pb has 4 Se at 2.86 Å, and lies on a site of Zn, which in the perfect crystal has 4 neighbours at a mean 2.47 Å. The host's other largest moves are Se by 0.39 Å, Se by 0.39 Å, Se by 0.39 Å and Se by 0.39 Å.", "nearest_atoms_Å": ["Pb 0.00 0.00 0.00", "Se 1.65 1.65 1.65", "Se 1.65 -1.65 -1.65", "Se -1.65 1.65 -1.65", "Se -1.65 -1.65 1.65"]}, "Bader_charges_and_volumes_in_HSE06": "Pb +0.94 e and 28.9 Å³", "elastic_dipole_eV": {"HSE06": [10.3, 10.3, 10.3, 0.0, 0.0, 0.0], "DD-r²SCAN": [11.0, 11.0, 11.0, 0.0, 0.0, 0.0], "r²SCAN": [10.8, 10.8, 10.8, 0.0, 0.0, 0.0]}, "relaxation_volume_Å3": {"HSE06": 26.6, "DD-r²SCAN": 26.4, "r²SCAN": 26.6}, "slopes_of_the_formation_energy": {"meV_per_%_of_biaxial_strain": {"(0 0 1)": {"HSE06": -88, "DD-r²SCAN": -91, "r²SCAN": -90}}, "meV_per_%_of_strain_under_uniaxial_stress": {"[1 1 0]": {"HSE06": -44, "DD-r²SCAN": -46, "r²SCAN": -45}}}}], "levels": [{"transition": "(+2/+1)", "above_the_valence_band_eV": {"HSE06": 0.42, "DD-r²SCAN": 0.51, "r²SCAN": 0.01}, "growth_of_its_distance_from_the_valence_band_meV_per_GPa": {"HSE06": -2, "DD-r²SCAN": -1, "r²SCAN": -4}, "growth_of_its_distance_from_the_conduction_band_meV_per_GPa": {"HSE06": 74, "DD-r²SCAN": 71, "r²SCAN": 69}}, {"transition": "(+1/0)", "above_the_valence_band_eV": {"HSE06": 0.89, "DD-r²SCAN": 1.04, "r²SCAN": 0.56}, "growth_of_its_distance_from_the_valence_band_meV_per_GPa": {"HSE06": 13, "DD-r²SCAN": 13, "r²SCAN": 9}, "growth_of_its_distance_from_the_conduction_band_meV_per_GPa": {"HSE06": 59, "DD-r²SCAN": 57, "r²SCAN": 57}}], "agreement_of_the_methods": "Each of the defect's volumes and slopes has 3 methods. Of the 14 that aren't close to zero, they agree on every sign, and their range is a median 4% of the largest size. They agree on the order of the charges' volumes.", "series_in_HSE06": {"hydrostatic_pressure": {"volume_change_%": [-1.5, 0.0, 1.5], "pressure_GPa": [0.97, 0.0, -0.9], "band_gap_eV": [2.405, 2.338, 2.271], "charge_+2": {"change_in_formation_energy_meV": [146, 0, -142], "the_same_at_the_conduction_band_meV": [281, 0, -276], "mean_distance_from_Pb_to_its_4_nearest_Se_Å": [2.634, 2.642, 2.65]}, "charge_+1": {"change_in_formation_energy_meV": [145, 0, -140], "the_same_at_the_conduction_band_meV": [212, 0, -207], "mean_distance_from_Pb_to_its_4_nearest_Se_Å": [2.75, 2.761, 2.772]}, "charge_0": {"change_in_formation_energy_meV": [158, 0, -153], "mean_distance_from_Pb_to_its_4_nearest_Se_Å": [2.849, 2.86, 2.871]}, "(+2/+1)_above_the_valence_band_eV": [0.422, 0.423, 0.426], "(+1/0)_above_the_valence_band_eV": [0.904, 0.891, 0.878]}, "biaxial_strain_on_(0 0 1)": {"strain_%": [-2.0, -1.0, 0.0, 1.0, 2.0], "stress_GPa": [-1.68, -0.82, 0.0, 0.77, 1.49], "volume_change_per_unit_strain": 0.85, "band_gap_eV": [2.349, 2.346, 2.338, 2.247, 2.16], "rise_of_the_valence_top_beyond_its_mean_slope_meV": [60, 28, 0, 51, 98], "what_spin–orbit_coupling_would_add_to_that_rise_meV": [1, 0, 0, -23, -39], "charge_+2": {"change_in_formation_energy_meV": [279, 138, 0, 20, 29], "the_same_at_the_conduction_band_meV": [302, 154, 0, -161, -326], "mean_distance_from_Pb_to_its_4_nearest_Se_Å": [2.633, 2.638, 2.642, 2.647, 2.651]}, "charge_+1": {"change_in_formation_energy_meV": [217, 108, 0, -30, -67], "the_same_at_the_conduction_band_meV": [229, 116, 0, -121, -244], "mean_distance_from_Pb_to_its_4_nearest_Se_Å": [2.749, 2.755, 2.761, 2.767, 2.773]}, "charge_0": {"change_in_formation_energy_meV": [168, 86, 0, -90, -182], "mean_distance_from_Pb_to_its_4_nearest_Se_Å": [2.849, 2.854, 2.86, 2.867, 2.873]}, "(+2/+1)_above_the_valence_band_eV": [0.361, 0.394, 0.423, 0.373, 0.327], "(+1/0)_above_the_valence_band_eV": [0.842, 0.869, 0.891, 0.832, 0.776]}, "uniaxial_stress_along_[1 1 0]": {"strain_%": [-1.0, 0.0, 1.0], "stress_GPa": [-0.81, 0.0, 0.78], "volume_change_per_unit_strain": 0.43, "band_gap_eV": [2.31, 2.338, 2.292], "rise_of_the_valence_top_beyond_its_mean_slope_meV": [45, 0, 26], "what_spin–orbit_coupling_would_add_to_that_rise_meV": [-20, 0, -5], "charge_+2": {"change_in_formation_energy_meV": [130, 0, 10], "the_same_at_the_conduction_band_meV": [75, 0, -82], "mean_distance_from_Pb_to_its_4_nearest_Se_Å": [2.64, 2.642, 2.645]}, "charge_+1": {"change_in_formation_energy_meV": [84, 0, -16], "the_same_at_the_conduction_band_meV": [56, 0, -62], "mean_distance_from_Pb_to_its_4_nearest_Se_Å": [2.758, 2.761, 2.764]}, "charge_0": {"change_in_formation_energy_meV": [40, 0, -48], "mean_distance_from_Pb_to_its_4_nearest_Se_Å": [2.857, 2.86, 2.864]}, "(+2/+1)_above_the_valence_band_eV": [0.377, 0.423, 0.397], "(+1/0)_above_the_valence_band_eV": [0.848, 0.891, 0.86]}}, "run_times": ["HSE06 relaxation and search for lower states of the perfect supercell, in the DFT code (256 atoms): 89 s on one H100.", "HSE06 relaxation and search for lower states, in the DFT code, 3 runs (256 atoms): 95 to 137 s each on one H100.", "HSE06 relaxations and searches for lower states under strain of the perfect supercell, in the DFT code, 3 runs (256 atoms): 170 to 328 s each on one H100.", "HSE06 relaxations and searches for lower states under strain, in the DFT code, 3 runs (256 atoms): 635 to 703 s each on one H100.", "DD-r²SCAN relaxation and search for lower states of the perfect supercell, in the DFT code (256 atoms): 132 s on one H100.", "DD-r²SCAN relaxation and search for lower states, in the DFT code, 3 runs (256 atoms): 141 to 174 s each on one H100.", "r²SCAN relaxation and search for lower states of the perfect supercell, in the DFT code (256 atoms): 343 s on 32 vCPUs (Intel Xeon).", "r²SCAN relaxation and search for lower states, in the DFT code, 3 runs (256 atoms): 551 to 1,481 s each on 32 vCPUs (AMD EPYC 9755)."]}